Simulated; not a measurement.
{"fragment": "Rh(C2H4)2Cp", "formula": "RhC9H13", "covered_by": "(Cp)*, 3 in the cell, or 1.9 a nm²", "abbreviations": {"Cp": "cyclopentadienyl, C5H5"}, "face": "Rh(111)", "about": "Part of a network of reactions for the thermal atomic layer deposition of Rh on itself. The slab was cut from the crystal at rev-vdW-DF2's lattice (a = 3.811 Å), and is 6.6 Å thick, with its lowest 50% of atoms held. In rev-vdW-DF2's tests of this slab with Cl, CO and an adatom, a finer k-mesh than the energies' moved an energy of adsorption by up to 0.01 eV (0.6%), a wider cell (where the site was the same) by 0.04 eV (2.1%), and more held layers by 0.06 eV (3.0%), where the percentages are of those energies' mean size. The clean slab has no moment in rev-vdW-DF2, but r²SCAN+rVV10 has a magnetic state that is 3 meV an atom lower, which isn't used.", "method": "Plane-wave PAW DFT in our DFT code. rev-vdW-DF2 made the structures and vibrations, from starts that learned potentials proposed, and r²SCAN+rVV10, optB88-vdW and RPBE are single points on those structures. optB88-vdW is close kin to rev-vdW-DF2, so their agreement shows little. RPBE has no dispersion, so it binds large fragments too weakly, to the slab and to each other. A star marks what is adsorbed. Energies are electronic, with no zero-point energy unless they say so. PET-MAD ran with D3 dispersion. The slab is Rh100, with its lowest 50 atoms held, in a cell of 1.57 nm² by 27.5 Å, with a dipole correction. Its k-mesh is 2×2 shifted for structures and 3×3 for energies, which are extrapolated from a Gaussian smearing of 0.2 eV. Each energy had a search for lower electronic states. rev-vdW-DF2's also tested for a magnet, and the other methods have spin only where it found one. In a bond or a structure the slab's atoms are marked (s) and the layer's (l), and z is from the slab's highest atom under the layer alone. Atoms count as bonded within 1.22 times the sum of their covalent radii plus 0.1 Å, and hollows of different stacking aren't told apart. Wavenumbers are with the slab held still, so by the reduced mass the stretch of a bond to one of its atoms is too low, by up to about half where that atom is much the lighter. The layer is held still too, so the stretch of a heavy atom's bond to one of its light atoms can be several times too low. The layer's copies are spectators, and whatever the equation names is added to them. Every structure has that same count, which stay whole on the slab but are arranged anew, and its energy is taken against the layer alone, as its own search arranged it, which needn't be the lowest way. What is added can squeeze the spectators into the rest of a small cell, which can cost more than on a wide face at this coverage. Only a metal atom that is added, bare or in a complex, may bond to spectators, and not if one of its ligands is their like. Any other bond to one counts as another species, and so as another step. Whether such a layer would form, or last at a process's temperature, isn't tested here.", "the_layer_alone_in_rev-vdW-DF2": {"copies_by_their_bonds": {"C to 1 Rh (×5)": 3}}, "known_errors": ["Against 9 binding energies of H, O and small molecules on Ru, Rh and Ir, derived from measurements, the mean absolute error was 0.33 eV (29% of the mean size) in rev-vdW-DF2, 0.49 (43%) in r²SCAN+rVV10, 0.33 (29%) in optB88-vdW and 0.29 (25%) in RPBE. In rev-vdW-DF2, all of them were too strong. RPBE's error is mostly that of NH₃ and two alkanes, which it binds too weakly or not at all. In rev-vdW-DF2, 7 differences between them of over 0.2 eV (0.61 on average) were 25% off, and 100% had the right sign. So rev-vdW-DF2 missed our pass mark (0.2 eV and 25%, with differences under 50% off and 85% right in sign). Trends between faces are barely tested. No measured case had a halogen, a precursor or a large ligand, or was on Mo or a compound.", "In all 26 whole reactions that were checked against tabulated enthalpies (of metal halides, carbonyls and RuO₄), all four methods put the way from the gaseous precursor to the film too far uphill, by a mean 1.6 to 1.9 eV a molecule (47% to 57% of the mean size). Their spread doesn't show this error, and how it's shared among the steps is unknown.", "That check is of clean faces. Among spectators only two values were checked, water's binding among O on Ru and CO's barrier to burning among O on Rh (with 0.44 of a layer, against the measured 0.5), and the mean absolute error was 0.18 eV (20% of the mean size) in rev-vdW-DF2, 0.33 (37%) in r²SCAN+rVV10, 0.18 (21%) in optB88-vdW and 0.27 (30%) in RPBE. These are too few for a pass.", "A lower arrangement may exist. A fragment that is no step's reactant has seldom had such a start.", "Of 161 random states and tops on covered faces, a search twice as long from another seed found one lower by over 0.1 eV for 29 (18%), by 1.12 eV at most, and only a higher one for 25. It found one for 1 of the 2 that had none.", "In 14 random cases with no spin in the narrower cells, VASP's r²SCAN+rVV10 gave the saddles' heights over their two ends within 0.008 eV of this program's on average (1.0% of their mean size), and 0.04 eV at worst."], "search": "The learned potential PET-MAD relaxed 56 starts, and then 32 changes to the lowest. The starts brought the free molecule down onto the layer or into a hole in it, or took its poses from the clean face, so a lower form may lie behind a barrier. Another learned potential relaxed the lowest again. DFT relaxed 5 of the proposed structures.", "reaction": "Rh(C2H4)2Cp(g) → Rh(C2H4)2(Cp)*", "its_energy_eV": {"covered": {"rev-vdW-DF2": -0.98, "r²SCAN+rVV10": -1.29, "optB88-vdW": -1.04, "RPBE": 0.99, "range": "2.28 eV, 212% of their mean size (0.31 eV without RPBE)", "signs": "differ, but only by RPBE's"}, "clean": {"rev-vdW-DF2": -1.41, "r²SCAN+rVV10": -1.77, "optB88-vdW": -1.38, "RPBE": 0.27}}, "rise_from_the_clean_face_eV": {"rev-vdW-DF2": 0.43, "r²SCAN+rVV10": 0.48, "optB88-vdW": 0.34, "RPBE": 0.72, "range": "0.38 eV, 77% of their mean size (0.14 eV without RPBE)", "signs": "agree"}, "in_rev-vdW-DF2": {"bonded": "C to 1 Rh (×4)", "bonded_on_the_clean_face": "C to 1 Rh (×5)", "bonds_to_the_slab_Å": {"C14–Rh(s)": [2.17], "C18–Rh(s)": [2.27], "C20–Rh(s)": [2.34], "C22–Rh(s)": [2.16]}, "own_bonds_Å": {"Rh1–C2": 2.13, "Rh1–C5": 2.12, "C2–C5": 1.41, "Rh1–C8": 2.14, "Rh1–C11": 2.18, "C8–C11": 1.4, "Rh1–C16": 2.15, "C14–C16": 1.48, "Rh1–C18": 2.27, "C16–C18": 1.46, "Rh1–C20": 2.29, "C18–C20": 1.46, "C14–C22": 1.5, "C20–C22": 1.48}, "bader_charge_e": -0.13, "bader_charges_e": {"Rh1": 0.47, "C2": -0.08, "C5": -0.09, "C8": -0.08, "C11": -0.1, "C14": -0.1, "C16": -0.12, "C18": -0.13, "C20": -0.16, "C22": -0.11}, "work_function_eV": {"the_layer_alone": 4.02, "with_it": 3.85}, "wavenumbers_cm-1": "29 36 46 82 87 93 112 129 160 171 194 214 268 328 361 367 407 450 462 491 510 642 678 682 738 743 773 798 800 805 826 842 881 893 897 902 924 927 940 950 977 992 1005 1180 1182 1196 1199 1211 1214 1252 1303 1313 1418 1421 1484 1494 2990 3002 3002 3013 3015 3043 3064 3071 3074 3075 3096 3103 3106", "to_the_nearest_spectators_Å": ["H19–H(l) 2.25", "H15–H(l) 2.46", "H21–H(l) 2.67"], "structure_Å": "Rh1 0.00 0.00 4.12; C2 -1.23 -1.14 5.44; H3 -1.85 -0.49 6.06; H4 -1.79 -1.90 4.88; C5 0.13 -1.35 5.76; H6 0.64 -2.27 5.44; H7 0.55 -0.88 6.65; C8 -0.14 1.71 5.41; H9 -0.62 2.52 4.85; H10 -0.63 1.45 6.35; C11 1.22 1.43 5.22; H12 1.81 0.94 6.01; H13 1.81 1.99 4.49; C14 0.78 -1.20 2.01; H15 1.43 -1.98 2.42; C16 -0.64 -1.13 2.41; H17 -1.28 -2.01 2.51; C18 -1.12 0.22 2.16; H19 -2.13 0.58 2.37; C20 0.07 1.06 2.10; H21 0.09 2.15 2.23; C22 1.27 0.21 1.93; H23 2.23 0.50 2.40; Rh(s) 0.58 -1.69 -0.09; Rh(s) -0.81 0.69 -0.04; Rh(s) 1.91 0.64 -0.09; H(l) -3.73 -0.98 2.46; H(l) 3.43 -3.42 2.45; H(l) 2.02 3.99 2.45"}, "run_times": ["a search for a fragment's layers with the learned potential PET-MAD (160 atoms): 1,438 s on 16 vCPUs (AMD EPYC).", "anneals by molecular dynamics, and relaxations with a learned potential, and not DFT (130 atoms): 100 s on one shared H100.", "relaxations with a learned potential, and not DFT, 2 runs (130 to 153 atoms): 1 to 3 s each on one shared H100.", "rev-vdW-DF2 relaxation of a slab in our DFT code, 9 runs (130 to 153 atoms): 118 to 1,180 s each on 16 vCPUs (AMD EPYC, Intel Xeon).", "rev-vdW-DF2 single point on a slab in our DFT code, with a search for lower electronic states, 4 runs (130 to 153 atoms): 163 to 1,957 s each on 16 vCPUs (AMD EPYC, Intel Xeon).", "a search for a fragment's poses with the learned potential PET-MAD (123 atoms): 1,338 s on 16 vCPUs (AMD EPYC).", "a search for a fragment's poses among spectators with the learned potential PET-MAD (153 atoms): 494 s on 16 vCPUs (Intel Xeon).", "r²SCAN+rVV10 single point on a slab in our DFT code, with a search for lower electronic states, 2 runs (130 to 153 atoms): 530 to 820 s each on 16 vCPUs (AMD EPYC, Intel Xeon).", "optB88-vdW single point on a slab in our DFT code, with a search for lower electronic states, 2 runs (130 to 153 atoms): 238 to 651 s each on 16 vCPUs (Intel Xeon).", "RPBE single point on a slab in our DFT code, with a search for lower electronic states, 2 runs (130 to 153 atoms): 91 to 123 s each on 16 vCPUs (AMD EPYC).", "rev-vdW-DF2 force constants of an adsorbate by finite differences in our DFT code, 4 runs (153 atoms): 2,018 to 3,191 s each on 16 vCPUs (AMD EPYC, Intel Xeon)."]}